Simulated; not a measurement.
{"step": "HCl* + O* → OH* + Cl*", "face": "TaSi₂(10-12)", "about": "Part of a network of reactions for the thermal atomic layer deposition of TaSi2 on itself. The slab was cut from the crystal at rev-vdW-DF2's lattice (a = 4.800, c = 6.586 Å), and is 7.6 Å thick, with its lowest 52% of atoms held and Si outermost. In rev-vdW-DF2 it had the lowest surface energy of 24 endings of 6 low-index faces that aren't polar, each in its smallest cell, at chemical potentials midway between those of the film's equilibria with its two neighbouring solids. In rev-vdW-DF2's tests of this slab with Cl, CO and an adatom, a finer k-mesh than the energies' moved an energy of adsorption by up to 0.009 eV (0.6%), a wider cell (where the site was the same) by 0.01 eV (0.7%), and more held layers by 0.06 eV (3.8%), where the percentages are of those energies' mean size.", "method": "Plane-wave PAW DFT in our DFT code. rev-vdW-DF2 made the structures and vibrations, from starts that learned potentials proposed, and r²SCAN+rVV10, optB88-vdW and RPBE are single points on those structures. optB88-vdW is close kin to rev-vdW-DF2, so their agreement shows little, and RPBE has no dispersion, so it binds large fragments too weakly. A star marks what is adsorbed. Each fragment is alone in its cell on a clean face, where a film that grows is crowded and rough. Energies are electronic, with no zero-point energy unless they say so. The slab is Ta27Si60, with its lowest 45 atoms held, in a cell of 1.53 nm² by 22.5 Å, with a dipole correction. Its k-mesh is 2×2 shifted for structures and 3×3 shifted for energies, which are extrapolated from a Gaussian smearing of 0.2 eV. Each energy had a search for lower electronic states. rev-vdW-DF2's also tested for a magnet, and the other methods have spin only where it found one. Wavenumbers are with the slab held still, so by the reduced mass the stretch of a bond to one of its atoms is too low, by up to about half where that atom is much the lighter. Reactants and products are each at their lowest found, and apart, from runs that aren't among those timed here. Atoms count as bonded within 1.22 times the sum of their covalent radii plus 0.1 Å, and hollows of different stacking aren't told apart.", "search": "The learned potential PET-MAD began 18 scans and 40 guesses with the bonds half made, and refined the lowest, which it also tried at 24 other places. Another learned potential climbed from 32 copies of the lowest tops. DFT tried 3 of the lowest paths, and a lower one may exist. Moves between sites and conformers are taken to be faster than the step. One calculator jumped between all these structures, which is the likely cause of any warning on its trajectory's energy.", "known_errors": ["Against 15 barriers of small molecules on Ru, Rh, Ir and NiAl, derived from measurements (three are those of functionals that match molecular beams, one of them RPBE), the mean absolute error was 0.41 eV (46% of the mean size) in rev-vdW-DF2, 0.50 (55%) in r²SCAN+rVV10, 0.35 (39%) in optB88-vdW and 0.16 (18%) in RPBE. On average rev-vdW-DF2 put the 7 from the gas 0.56 eV (77%) too low, the 5 splittings on the surface 0.29 eV (31%) too low and the 3 recombinations 0.28 eV (22%) too high. In rev-vdW-DF2, 29 differences between them of over 0.2 eV (0.87 on average) were 58% off, and 86% had the right sign. So rev-vdW-DF2 missed our pass mark (0.2 eV and 25%, with differences under 50% off and 85% right in sign). RPBE met it. Trends between faces are barely tested. No measured case had a halogen, a precursor or a large ligand, or was on Mo or a silicide.", "A random 162 steps were searched again on PET-MAD alone, about three times as hard and from another seed. In rev-vdW-DF2 its top was over 0.1 eV lower (about 14% of a typical barrier) in 24, and that much higher in 11. Only 10 of the lower ones were converged saddles that lead to the products, and those were at most 0.5 eV lower.", "As a test of the program alone, VASP made r²SCAN+rVV10 single points on the same structures for 1099 steps of smaller fragments without spin. Its barriers differed from our DFT code's by a mean 0.004 eV (0.6% of their mean size), and by at most 0.03."], "outcome": "The top is a saddle that was converged on DFT's forces, with a negative curvature along its mode. DFT relaxations from its two sides gave the structures before and after it. Those could stop at 0.05 eV/Å, so either may be a shelf and no true minimum.", "top_above_the_reactants_eV": {"rev-vdW-DF2": 0.19, "r²SCAN+rVV10": 0.26, "optB88-vdW": 0.23, "RPBE": 0.41, "range": "0.22 eV, 81% of their mean size (0.07 eV without RPBE)"}, "reaction_energy_eV": {"rev-vdW-DF2": -0.73, "r²SCAN+rVV10": -0.97, "optB88-vdW": -0.59, "RPBE": -0.59, "range": "0.38 eV, 53% of their mean size (0.38 eV without RPBE)", "signs": "agree"}, "rates": {"about": "By transition-state theory, at kT/h over the highest in free energy of the top and the two sides, with no tunnelling, diffusion or count of equivalent paths. Where two fragments meet, a constant is per site, and is to be multiplied by both coverages. The adsorbate's atoms vibrate harmonically on a rigid slab, with imaginary modes and those under 50 cm⁻¹ raised to that, which understates the entropy of what is loosely bound.", "°C": [200, 300, 400], "forward": {"rev-vdW-DF2_zero_point_change_to_the_top_eV": 0.0, "rev-vdW-DF2_prefactor_over_the_top_at_300_°C_per_s": "1.9e+11", "log10_rate_constant_per_s": {"rev-vdW-DF2": [9.3, 9.6, 9.8], "r²SCAN+rVV10": [8.6, 9.0, 9.3], "optB88-vdW": [9.0, 9.3, 9.6], "RPBE": [7.0, 7.7, 8.2], "range": [2.3, 1.9, 1.6], "range_without_RPBE": [0.7, 0.6, 0.5]}}, "backward": {"rev-vdW-DF2_zero_point_change_to_the_top_eV": -0.13, "rev-vdW-DF2_prefactor_over_the_top_at_300_°C_per_s": "4.8e+12", "log10_rate_constant_per_s": {"rev-vdW-DF2": [4.2, 5.7, 6.7], "r²SCAN+rVV10": [0.9, 3.0, 4.4], "optB88-vdW": [5.3, 6.6, 7.5], "RPBE": [3.4, 5.0, 6.2], "range": [4.4, 3.6, 3.1], "range_without_RPBE": [4.4, 3.6, 3.1]}}}, "in_rev-vdW-DF2": {"apart": {"HCl*": "no bond to the slab", "O*": "O to 1 Si and 2 Ta", "Cl*": "Cl to 1 Si and 1 Ta", "OH*": "O to 1 Si and 1 Ta"}, "along_the_path": {"before": {"eV_against_the_top_on_the_structures_mesh": -0.27, "parting_Cl1–H2_Å": 1.32, "forming_H2–O3_Å": 1.84, "bonded": "O to 1 Si and 2 Ta"}, "top": {"eV_against_the_top_on_the_structures_mesh": 0.0, "parting_Cl1–H2_Å": 1.65, "forming_H2–O3_Å": 1.16, "bonded": "O to 1 Si and 2 Ta"}, "after": {"eV_against_the_top_on_the_structures_mesh": -0.14, "parting_Cl1–H2_Å": 2.23, "forming_H2–O3_Å": 1.0, "bonded": "Cl to 1 Si; O to 1 Si and 2 Ta"}}, "at_the_top": {"bonds_to_the_slab_Å": {"O3–Si(s)": [1.86], "O3–Ta(s)": [2.22, 2.29]}, "own_bonds_Å": {"Cl1–H2": 1.65, "H2–O3": 1.16}, "bader_charge_e": -1.44, "bader_charges_e": {"Cl1": -0.6, "H2": 0.53, "O3": -1.38}, "work_function_eV": {"clean": 4.94, "with_it": 5.24}, "d_band_centre_of_the_bonded_atoms_when_clean_eV": 0.59, "largest_move_of_a_slab_atom_Å": 0.84, "wavenumbers_cm-1": "115i 51 173 283 345 522 733 1073 1192", "structure_Å": "Cl1 0.00 0.00 1.85; H2 -0.11 -1.31 0.86; O3 -0.16 -2.07 -0.01; Ta(s) -1.34 -0.97 -1.63; Ta(s) 1.69 -2.14 -1.22; Si(s) -1.50 -3.36 -0.11"}}, "notes_on_the_results": {"doubts": ["O* moves an atom of the slab by 0.77 Å, so it doesn't simply lie on the face as that was cut.", "The top moves an atom of the slab by 0.84 Å, so it doesn't simply lie on the face as that was cut."]}, "run_times": ["a search for a fragment's poses with the learned potential PET-MAD (89 atoms): 160 s on 16 vCPUs (AMD EPYC).", "a search for a step's saddles with the learned potential PET-MAD (90 atoms): 1,681 s on 16 vCPUs (Intel Xeon).", "rev-vdW-DF2 search for a saddle and its ends in our DFT code, with the learned potential PET-MAD choosing the steps, 2 runs (90 atoms): 424 to 535 s each on 16 vCPUs (AMD EPYC).", "rev-vdW-DF2 relaxation of a slab in our DFT code (87 atoms): 36 s on 16 vCPUs (AMD EPYC).", "rev-vdW-DF2 single point on a slab in our DFT code, with a search for lower electronic states, 3 runs (87 to 90 atoms): 24 to 328 s each on 16 vCPUs (AMD EPYC).", "r²SCAN+rVV10 single point on a slab in our DFT code, with a search for lower electronic states, 2 runs (87 to 90 atoms): 109 to 168 s each on 16 vCPUs (AMD EPYC).", "optB88-vdW single point on a slab in our DFT code, with a search for lower electronic states, 2 runs (87 to 90 atoms): 45 to 122 s each on 16 vCPUs (AMD EPYC, Intel Xeon).", "RPBE single point on a slab in our DFT code, with a search for lower electronic states, 2 runs (87 to 90 atoms): 39 to 113 s each on 16 vCPUs (AMD EPYC, Intel Xeon).", "searches for saddles and their ends with a learned potential, and not DFT (90 atoms): 20 s on one shared H100.", "rev-vdW-DF2 force constants of an adsorbate by finite differences in our DFT code (90 atoms): 345 s on 16 vCPUs (AMD EPYC)."]}